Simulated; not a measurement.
{"formula": "KNaCeSe3", "space_group": "P2_1/m", "property": "Bader charges", "method": {"name": "r²SCAN+rVV10, with Bader's analysis of the density", "program": "our DFT code", "known_error": "In our tests on over 100 crystals, our DFT code's and VASP's mean charges of an element differed by 0.01 e in the median, and by about 0.3 e at most, in perchlorates, where our DFT code's match a calculation with all the electrons."}, "notes": ["Sites are numbered by element in the order of the structure's list, and are given only where an element's atoms differ by 0.05 e or more.", "A Bader charge is not an oxidation state: in a salt it's usually smaller, and in an alloy it also counts how the atoms share the space.", "Our own script averages the atoms' charges, and gives any maximum of the density on a bond between two like atoms of a non-metal or metalloid to those atoms.", "The remaining notes are on the crystal's structure and ground state.", "r²SCAN leaves the 4f electron of trivalent Ce at the Fermi level, which can make an insulator a metal. A partly filled 4f shell has several states in r²SCAN, and a calculation can end in one that is up to 0.1 eV per atom above the lowest."], "caution": "The crystal's structure or ground state is in some doubt; see the notes after the results.", "values": {"mean_charges_e": {"K": 0.79, "Na": 0.86, "Ce": 1.85, "Se": -1.17}, "charges_of_unlike_sites_e": {"Se1": -1.2, "Se2": -1.17, "Se3": -1.13}, "mean_basin_volumes_Å3": {"K": 20.8, "Na": 10.1, "Ce": 19.9, "Se": 39.8}}, "structure": {"cell": {"a": 7.829, "b": 4.294, "c": 10.137, "beta": 92.43}, "sites": [["K", "2e", 0.0794, 0.25, 0.1648], ["Na", "2e", 0.7649, 0.25, 0.506], ["Ce", "2e", 0.4135, 0.25, 0.8134], ["Se", "2e", 0.1159, 0.25, 0.6665], ["Se", "2e", 0.4376, 0.25, 0.3268], ["Se", "2e", 0.7016, 0.25, 0.0132]], "relaxed_in": "r²SCAN+rVV10", "starting_structure": "a calculated one from the Alexandria database"}, "ground_state": {"method": "r²SCAN+rVV10", "program": "our DFT code", "energy_above_hull_meV_per_atom": 45, "magnetic_order": "none"}, "notes_on_the_results": {"notes": ["The remaining notes are on the crystal's structure and ground state.", "At its size, the gap in r²SCAN+rVV10 is typically 20 to 40% too narrow, by our tests, and can be under half the real one.", "Its Ce comes out tetravalent, with no moment, which is doubtful in a compound without N, O, F or Cl: in our tests Ce was trivalent in all 30 such compounds that had a gap and a measured structure, though most of their formulas ask for that. So the real crystal, if it exists, may have moments on Ce, and then a narrower gap or none, whatever the method's usual error."]}, "run_times": {"this_property": ["Our DFT code, r²SCAN+rVV10 single point with Bader charges (12 atoms, 120 k-points): 40 s on 16 vCPUs (Intel Xeon)."]}}